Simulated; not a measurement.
{"molecule": "mmp", "what": "The cross section and rate for the ionisation of 1-methoxy-2-methyl-2-propoxyl radical by electrons, with its polarisability, in the gas", "formula": "C5H11O2", "smiles": "COCC(C)(C)[O]", "about": "Each species is calculated as one molecule in vacuum, in its lowest form found. Molecules are chosen to fill series, and some have never been made.", "method": {"structure": "The lowest form found of the neutral, a doublet, from starts that the learned potential OrbMol-v2 proposed. It was relaxed in ωB97X-D3(BJ), in PySCF.", "cross_section": "The binary-encounter-Bethe (BEB) model of Kim and Rudd (Phys. Rev. A 50, 3954), a formula with no fitted constant, on the binding and kinetic energies of Hartree–Fock orbitals from PySCF 2.15.1. Those are in def2-TZVP. The level with the largest share (65%) of the orbital that ωB97X-D3(BJ)'s ion lacks is moved to ωB97M-V's vertical ionisation energy, as is any that lies above that, and the others keep Hartree–Fock's energies, which are often too deep. The rates depend strongly on those levels, so they're rougher than the peak. It's the total over all the ions that a collision gives, but leaves out excitation followed by autoionisation. Orbitals of like energies are listed together.", "on_G₀W₀'s_levels": "The same sum, on ωB97X-D3(BJ)'s orbitals in that basis, with their binding energies from PySCF's G₀W₀ (density-fitted, by analytic continuation), and with no level moved. Each estimates a band of the photoelectron spectrum, without spin–orbit coupling, though beyond about 20 eV a real band often breaks up into satellites. Levels that DFT puts deeper than 40 eV only keep DFT's energies, and are marked so. A level's make-up is Löwdin's, in the free atoms' orbitals. Each spin has levels of its own, which only roughly stand for the ion's multiplets.", "dipole_and_polarisability": "ωB97M-V without its VV10 term, in PySCF, with all electrons in x2c-TZVPPall and diffuse functions. The polarisability is the electronic part alone, from the dipole in small static fields."}, "checks_against_measurements": ["On 13 measured peak cross sections of main-group molecules (etchants, CO2 and halides of Si, Ga, Ge and Sn), BEB on Hartree–Fock's levels is off by a mean of 1.54 Å² (20.6%), and it misses the limits that were set beforehand (20% in values, 50% in their differences, and 85% of those with the right sign). Its mean signed error is -9.8%, and its largest is 3.71 Å². Its differences between related molecules are 38% off, and 10 of the 11 that are clearly not zero have the right sign. On those 13, BEB on G₀W₀'s levels is off by 22.7%, and misses the limits too. On 7 more (alcohols, oxides of nitrogen and C2H2), which are too few to judge, the two are off by 12.5% and 20.6%, or 16.1% and 19.5% with a rough value for SiMe4.", "The rates, and the cross sections away from the peak, aren't checked.", "On 240 measured photoelectron bands up to 20 eV, of 50 small closed-shell molecules with no metal (matched in order), G₀W₀ is off by a mean of 0.24 eV (1.6%) and at most 1.0 eV, which passes the limit of 3% that was set beforehand. On 58 measured first bands of closed shells, many with heavy atoms, G₀W₀ is off by a mean of 0.15 eV (1.3%) and at most 0.5 eV, which passes the limit of 3% that was set beforehand. Radicals' aren't checked.", "On 16 measured polarisabilities (of hydrides, halides, three metallocenes and OsO4), ωB97M-V is off by a mean of 0.31 Å³ (3.6%), which passes the limit of 6% that was set beforehand, as do its trends. It had no case like this one, so this counts as unchecked."], "vertical_ionisation_energy_eV": {"ωB97M-V": 9.2, "PBE0-D3(BJ)": 8.93, "r²SCAN-D4": 8.68, "B2GP-PLYP-D3(BJ)": 9.31, "CCSD(T)": 9.33}, "Hartree–Fock_orbitals_[binding_eV,kinetic_eV,electrons]": [[11.1, 53.5, 2, "moved to the ionisation energy"], [12.1, 54.9, 1], [12.4, 48.9, 1], [12.8, 49.5, 2], [13.7, 37.2, 2], [14.1, 36.5, 3], [14.5, 34.9, 2], [14.7, 37.5, 1], [14.9, 28.9, 2], [15.6, 34.9, 1], [15.8, 30.7, 1], [16.1, 37.8, 1], [16.2, 43.1, 1], [16.8, 39.1, 2], [17.2, 47.6, 1], [17.9, 37.8, 2], [18.0, 42.4, 1], [18.3, 35.4, 2], [19.2, 46.5, 1], [20.4, 45.4, 1], [20.9, 46.6, 1], [23.9, 42.0, 2], [25.7, 35.0, 2], [26.2, 40.4, 2], [28.2, 44.6, 1], [28.9, 41.8, 1], [34.9, 65.0, 1], [37.6, 68.4, 2], [38.4, 72.2, 1], [306.4, 436.0, 10], [559.9, 794.5, 4]], "BEB_cross_section_Å²": {"10 eV": 0.0904, "12 eV": 0.327, "15 eV": 1.11, "20 eV": 3.97, "30 eV": 8.98, "50 eV": 13.7, "70 eV": 15.1, "100 eV": 15.1, "200 eV": 12.4, "500 eV": 7.5, "1000 eV": 4.59}, "its_peak": {"eV": 84, "Å²": 15.3}, "BEB_rate_coefficient_for_Maxwellian_electrons_m³_per_s": {"kT = 2 eV": {"value": 2.2e-16, "with_the_methods'_highest_and_lowest_ionisation_energies": [2.1e-16, 2.8e-16]}, "kT = 3 eV": {"value": 1.9e-15, "with_the_methods'_highest_and_lowest_ionisation_energies": [1.9e-15, 2.2e-15]}, "kT = 5 eV": {"value": 1.4e-14, "with_the_methods'_highest_and_lowest_ionisation_energies": [1.4e-14, 1.5e-14]}, "kT = 10 eV": {"value": 8.8e-14, "with_the_methods'_highest_and_lowest_ionisation_energies": [8.7e-14, 9e-14]}}, "on_G₀W₀'s_levels": {"G₀W₀_levels_[binding_eV,kinetic_eV,electrons,make-up]": [[9.9, 58.6, 2, "64% O 2p, 22% C 2p"], [10.5, 59.3, 1, "74% O 2p"], [10.7, 60.4, 1, "66% O 2p, 26% C 2p"], [11.5, 55.1, 1, "54% O 2p, 23% C 2p"], [12.0, 53.3, 1, "52% O 2p, 23% C 2p"], [12.7, 48.4, 1, "40% O 2p, 35% C 2p"], [12.9, 36.5, 2, "56% C 2p, 29% H 1s"], [13.2, 35.2, 1, "55% C 2p, 32% H 1s"], [13.3, 41.4, 2, "44% C 2p, 27% H 1s"], [13.5, 41.4, 1, "46% C 2p, 27% H 1s"], [13.8, 34.2, 1, "55% C 2p, 32% H 1s"], [14.1, 29.5, 2, "59% C 2p, 36% H 1s"], [14.1, 40.2, 1, "46% C 2p, 28% O 2p"], [14.8, 33.2, 2, "57% C 2p, 26% H 1s"], [15.0, 33.5, 1, "52% C 2p, 29% H 1s"], [15.0, 40.0, 1, "52% C 2p, 28% O 2p"], [15.5, 36.2, 2, "50% C 2p, 22% H 1s"], [16.3, 35.8, 1, "55% C 2p, 22% O 2p"], [16.6, 42.5, 1, "47% C 2p, 32% O 2p"], [16.8, 35.7, 4, "48% C 2p, 25% O 2p"], [18.5, 45.4, 2, "30% C 2p, 22% H 1s"], [21.4, 43.0, 2, "33% C 2s, 29% H 1s"], [22.8, 35.7, 2, "47% C 2s, 32% H 1s"], [23.4, 42.0, 2, "46% C 2s, 26% H 1s"], [24.9, 44.7, 2, "47% C 2s"], [30.0, 66.5, 1, "56% O 2s, 21% C 2s"], [31.4, 72.6, 1, "65% O 2s"], [32.2, 66.4, 2, "56% O 2s"], [280.4, 435.5, 10, "99% C 1s", "DFT's"], [523.4, 793.8, 4, "100% O 1s", "DFT's"]], "BEB_cross_section_Å²": {"10 eV": 0.00824, "12 eV": 0.317, "15 eV": 1.54, "20 eV": 5.1, "30 eV": 10.8, "50 eV": 15.8, "70 eV": 17.1, "100 eV": 17.0, "200 eV": 13.9, "500 eV": 8.28, "1000 eV": 5.06}, "its_peak": {"eV": 80, "Å²": 17.3}, "BEB_rate_coefficient_for_Maxwellian_electrons_m³_per_s": {"kT = 2 eV": 2.5e-16, "kT = 3 eV": 2.4e-15, "kT = 5 eV": 1.8e-14, "kT = 10 eV": 1.1e-13}, "agreement": "Its first level, at 9.90 eV, is 8% above ωB97M-V's vertical ionisation energy. Its peak is 13% above that on Hartree–Fock's levels, and its rate at kT = 3 eV is 23% above theirs."}, "in_ωB97M-V": {"dipole_moment_D": 1.3, "mean_polarisability_Å³": 11.2}, "atoms_in_ωB97X-D3(BJ)_Å": "C 0.000 0.000 0.000; O -0.712 -0.851 -0.875; C -1.717 -1.593 -0.244; C -2.970 -0.751 0.161; C -4.035 -1.750 0.664; C -3.481 0.085 -1.015; O -2.626 0.030 1.245; H 0.478 -0.573 0.816; H 0.775 0.505 -0.594; H -0.666 0.759 0.454; H -1.337 -2.098 0.664; H -2.048 -2.353 -0.969; H -4.907 -1.203 1.054; H -3.627 -2.380 1.468; H -4.367 -2.388 -0.169; H -3.738 -0.550 -1.878; H -4.378 0.646 -0.710; H -2.711 0.801 -1.334", "run_times": ["ωB97X-D3(BJ) relaxations of a neutral species, with its vibrations, and its single points in four functionals and with spin–orbit coupling, and its ions at that structure, its Hartree–Fock orbitals and its dipole in small fields, in PySCF (18 atoms): 1,069 s on 8 vCPUs (AMD EPYC).", "ωB97X-D3(BJ) single points of a neutral and its cation, with the neutral's Hartree–Fock orbitals and G0W0 levels, in PySCF (18 atoms): 131 s on 4 vCPUs (AMD EPYC)."]}